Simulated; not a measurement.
{"step": "Zr(CH3CH(CH2)CH3)Br3* → ZrBr3* + CH3CH(CH2)CH3*", "abbreviations": {"CH3CH(CH2)CH3": "isobutyl, C4H9"}, "face": "D0₂₃-ZrAl₃(110)", "about": "Part of a network of reactions for the thermal atomic layer deposition of ZrAl3 on itself. The slab was cut from the crystal at rev-vdW-DF2's lattice (a = 4.007, c = 17.296 Å), and is 8.6 Å thick, with its lowest 57% of atoms held and Al outermost. In rev-vdW-DF2 it had the lowest surface energy of 26 endings of 5 low-index faces that aren't polar, each in its smallest cell, at chemical potentials midway between those of the film's equilibria with its two neighbouring solids. In rev-vdW-DF2's tests of this slab with Cl, CO and an adatom, a finer k-mesh than the energies' moved an energy of adsorption by up to 0.03 eV (1.9%), a wider cell (where the site was the same) by 0.01 eV (0.7%), and more held layers by 0.05 eV (3.6%), where the percentages are of those energies' mean size. The film is taken to be this form of the crystal, though it may grow in another, or be amorphous.", "method": "Plane-wave PAW DFT in our DFT code. rev-vdW-DF2 made the structures and vibrations, from starts that learned potentials proposed, and r²SCAN+rVV10, optB88-vdW and RPBE are single points on those structures. optB88-vdW is close kin to rev-vdW-DF2, so their agreement shows little, and RPBE has no dispersion, so it binds large fragments too weakly. A star marks what is adsorbed. Each fragment is alone in its cell on a clean face, where a film that grows is crowded and rough. Energies are electronic, with no zero-point energy unless they say so. The slab is Al66Zr18, with its lowest 48 atoms held, in a cell of 1.47 nm² by 27.5 Å, with a dipole correction. Its k-mesh is 2×2 shifted for structures and 3×3 shifted for energies, which are extrapolated from a Gaussian smearing of 0.2 eV. Each energy had a search for lower electronic states. rev-vdW-DF2's also tested for a magnet, and the other methods have spin only where it found one. Wavenumbers are with the slab held still, so by the reduced mass the stretch of a bond to one of its atoms is too low, by up to about half where that atom is much the lighter. Reactants and products are each at their lowest found, and apart, from runs that aren't among those timed here. Atoms count as bonded within 1.22 times the sum of their covalent radii plus 0.1 Å, and hollows of different stacking aren't told apart.", "search": "The learned potential PET-MAD began 18 scans and 40 guesses with the bonds half made, and refined the lowest, which it also tried at 24 other places. Another learned potential climbed from 32 copies of the lowest tops. DFT tried 2 of the lowest paths, and a lower one may exist. Moves between sites and conformers are taken to be faster than the step. One calculator jumped between all these structures, which is the likely cause of any warning on its trajectory's energy.", "known_errors": ["Against 15 barriers of small molecules on Ru, Rh, Ir and NiAl, derived from measurements (three are those of functionals that match molecular beams, one of them RPBE), the mean absolute error was 0.41 eV (46% of the mean size) in rev-vdW-DF2, 0.50 (55%) in r²SCAN+rVV10, 0.35 (39%) in optB88-vdW and 0.16 (18%) in RPBE. On average rev-vdW-DF2 put the 7 from the gas 0.56 eV (77%) too low, the 5 splittings on the surface 0.29 eV (31%) too low and the 3 recombinations 0.28 eV (22%) too high. In rev-vdW-DF2, 29 differences between them of over 0.2 eV (0.87 on average) were 58% off, and 86% had the right sign. So rev-vdW-DF2 missed our pass mark (0.2 eV and 25%, with differences under 50% off and 85% right in sign). RPBE met it. Trends between faces are barely tested. No measured case had a halogen, a precursor or a large ligand, or was on Mo or a silicide.", "In all 26 whole reactions that were checked against tabulated enthalpies (of metal halides, carbonyls and RuO₄), all four methods put the way from the gaseous precursor to the film too far uphill, by a mean 1.6 to 1.9 eV a molecule (47% to 57% of the mean size). Their spread doesn't show this error, and how it's shared among the steps is unknown.", "A random 162 steps were searched again on PET-MAD alone, about three times as hard and from another seed. In rev-vdW-DF2 its top was over 0.1 eV lower (about 14% of a typical barrier) in 24, and that much higher in 11. Only 10 of the lower ones were converged saddles that lead to the products, and those were at most 0.5 eV lower.", "As a test of the program alone, VASP made r²SCAN+rVV10 single points on the same structures for 1099 steps of smaller fragments without spin. Its barriers differed from our DFT code's by a mean 0.004 eV (0.6% of their mean size), and by at most 0.03."], "outcome": "The top is a saddle that was converged on DFT's forces, with a negative curvature along its mode. DFT relaxations from its two sides gave the structures before and after it. Those could stop at 0.05 eV/Å, so either may be a shelf and no true minimum.", "top_above_the_reactants_eV": {"rev-vdW-DF2": 0.5, "r²SCAN+rVV10": 0.54, "optB88-vdW": 0.5, "RPBE": 0.37, "range": "0.17 eV, 36% of their mean size (0.04 eV without RPBE)"}, "reaction_energy_eV": {"rev-vdW-DF2": 0.31, "r²SCAN+rVV10": 0.43, "optB88-vdW": 0.3, "RPBE": -0.04, "range": "0.47 eV, 174% of their mean size (0.13 eV without RPBE)", "signs": "differ, but only by RPBE's"}, "rates": {"about": "By transition-state theory, at kT/h over the highest in free energy of the top and the two sides, with no tunnelling, diffusion or count of equivalent paths. Where two fragments meet, a constant is per site, and is to be multiplied by both coverages. The adsorbate's atoms vibrate harmonically on a rigid slab, with imaginary modes and those under 50 cm⁻¹ raised to that, which understates the entropy of what is loosely bound.", "°C": [200, 300, 400], "forward": {"rev-vdW-DF2_zero_point_change_to_the_top_eV": -0.04, "rev-vdW-DF2_prefactor_over_the_top_at_300_°C_per_s": "2.5e+13", "log10_rate_constant_per_s": {"rev-vdW-DF2": [8.5, 9.4, 10.0], "r²SCAN+rVV10": [8.0, 9.0, 9.7], "optB88-vdW": [8.5, 9.4, 10.0], "RPBE": [9.9, 10.5, 11.0], "range": [1.9, 1.5, 1.3], "range_without_RPBE": [0.5, 0.4, 0.3]}}, "backward": {"rev-vdW-DF2_zero_point_change_to_the_top_eV": -0.02, "rev-vdW-DF2_prefactor_over_the_top_at_300_°C_per_s": "2.4e+12", "log10_rate_constant_per_s": {"rev-vdW-DF2": [10.6, 10.9, 11.1], "r²SCAN+rVV10": [11.3, 11.5, 11.7], "optB88-vdW": [10.4, 10.8, 11.0], "RPBE": [8.2, 9.0, 9.5], "range": [3.1, 2.5, 2.2], "range_without_RPBE": [0.9, 0.7, 0.7]}}}, "in_rev-vdW-DF2": {"apart": {"Zr(CH3CH(CH2)CH3)Br3*": "Zr to 4 Al and 1 Zr; Br to 1 Al (×3); C to 1 Al", "ZrBr3*": "Zr to 4 Al and 1 Zr; Br to 1 Al (×3)", "CH3CH(CH2)CH3*": "C to 1 Al"}, "along_the_path": {"before": {"eV_against_the_top_on_the_structures_mesh": -0.5, "parting_Zr1–C5_Å": 2.52, "bonded": "Zr to 4 Al and 1 Zr; Br to 1 Al (×3); C to 1 Al"}, "top": {"eV_against_the_top_on_the_structures_mesh": 0.0, "parting_Zr1–C5_Å": 4.06, "bonded": "Zr to 4 Al and 1 Zr; Br to 1 Al (×2); C to 2 Al"}, "after": {"eV_against_the_top_on_the_structures_mesh": -0.04, "parting_Zr1–C5_Å": 4.25, "bonded": "Zr to 4 Al and 1 Zr; Br to 1 Al (×3); C to 1 Al"}}, "at_the_top": {"bonds_to_the_slab_Å": {"Zr1–Zr(s)": [3.02], "Zr1–Al(s)": [3.02, 3.14, 3.15, 3.38], "Br2–Al(s)": [2.65], "Br3–Al(s)": [2.74], "C5–Al(s)": [2.21, 2.27]}, "own_bonds_Å": {"Zr1–Br2": 2.64, "Zr1–Br3": 2.6, "Zr1–Br4": 2.55, "C5–C8": 1.55, "C8–C10": 1.53, "C8–C14": 1.53}, "bader_charge_e": -1.4, "bader_charges_e": {"Zr1": 1.39, "Br2": -0.69, "Br3": -0.65, "Br4": -0.6, "C5": -0.87, "C8": 0.07, "C10": 0.02, "C14": 0.02}, "work_function_eV": {"clean": 4.21, "with_it": 4.12}, "d_band_centre_of_the_bonded_atoms_when_clean_eV": 1.24, "largest_move_of_a_slab_atom_Å": 0.2, "wavenumbers_cm-1": "32i 25 33 36 47 57 62 67 74 77 89 113 118 149 195 209 223 243 249 260 305 379 408 502 801 898 929 940 967 1037 1123 1150 1154 1286 1296 1334 1345 1367 1428 1435 1445 1451 2816 2826 2845 2918 2923 2983 2985 2993 2999", "structure_Å": "Zr1 0.00 0.00 1.60; Br2 0.68 -2.30 2.70; Br3 -2.45 0.06 2.45; Br4 0.89 2.16 2.61; C5 4.04 0.33 1.75; H6 3.04 0.05 2.16; H7 4.05 1.39 2.10; C8 5.14 -0.51 2.45; H9 5.84 -0.89 1.67; C10 5.94 0.36 3.42; H11 6.42 1.20 2.89; H12 5.29 0.76 4.21; H13 6.74 -0.23 3.90; C14 4.54 -1.73 3.15; H15 3.97 -2.36 2.46; H16 5.34 -2.35 3.59; H17 3.87 -1.42 3.97; Zr(s) 0.36 -0.14 -1.40; Al(s) 2.92 -0.61 0.01; Al(s) 0.92 -2.60 0.07; Al(s) -2.34 0.44 -0.26; Al(s) -0.23 2.51 -0.28; Al(s) 4.84 1.40 -0.01"}}, "run_times": ["a search for a fragment's poses with the learned potential PET-MAD (101 atoms): 1,539 s on 16 vCPUs (Intel Xeon).", "a search for a step's saddles with the learned potential PET-MAD (101 atoms): 2,068 s on 16 vCPUs (Intel Xeon).", "rev-vdW-DF2 search for a saddle and its ends in our DFT code, with the learned potential PET-MAD choosing the steps (101 atoms): 803 s on 16 vCPUs (Intel Xeon).", "rev-vdW-DF2 relaxation of a slab in our DFT code (84 atoms): 34 s on 16 vCPUs (Intel Xeon).", "rev-vdW-DF2 single point on a slab in our DFT code, with a search for lower electronic states, 3 runs (84 to 101 atoms): 20 to 343 s each on 16 vCPUs (AMD EPYC, Intel Xeon).", "r²SCAN+rVV10 single point on a slab in our DFT code, with a search for lower electronic states, 2 runs (84 to 101 atoms): 112 to 178 s each on 16 vCPUs (AMD EPYC).", "optB88-vdW single point on a slab in our DFT code, with a search for lower electronic states, 2 runs (84 to 101 atoms): 71 to 96 s each on 16 vCPUs (AMD EPYC, Intel Xeon).", "RPBE single point on a slab in our DFT code, with a search for lower electronic states, 2 runs (84 to 101 atoms): 29 to 30 s each on 16 vCPUs (AMD EPYC).", "searches for saddles and their ends with a learned potential, and not DFT (101 atoms): 38 s on one shared H100.", "rev-vdW-DF2 force constants of an adsorbate by finite differences in our DFT code, 3 runs (101 atoms): 411 to 984 s each on 16 vCPUs (AMD EPYC, Intel Xeon)."]}